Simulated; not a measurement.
{"formula": "Y2Cu4Ga3Ge", "space_group": "P-4m2", "property": "electric field gradients and quadrupole couplings", "method": {"name": "r²SCAN", "program": "dft", "known_error": "In our tests on 74 crystals, 83 quadrupole couplings of various elements lay typically 10% from the measured ones, and within 25% four times in five, though small ones can be far off."}, "caution": "Some of these results are doubtful; see the notes after them.", "structure": {"cell": {"a": 4.099, "c": 9.998}, "sites": [["Y", "2g", 0, 0.5, 0.2462], ["Cu", "1a", 0, 0, 0], ["Cu", "1b", 0.5, 0.5, 0], ["Cu", "2g", 0, 0.5, 0.6338], ["Ga", "1c", 0.5, 0.5, 0.5], ["Ga", "2g", 0, 0.5, 0.8711], ["Ge", "1d", 0, 0, 0.5]], "relaxed_in": "r²SCAN", "starting_structure": "a calculated one from the Alexandria database"}, "values": {"sites": null}, "ground_state": {"method": "r²SCAN", "program": "dft", "energy_above_hull_meV_per_atom": 52, "magnetic_order": "none"}, "notes_on_the_results": {"notes": ["The gradients are for atoms at rest. Vzz is the tensor's principal value of largest size, in 10²¹ V/m², and η its asymmetry. C_Q is the size of eQVzz/h, for ⁶³Cu, which has spin 3/2 and Q = −220 mb (Stone, IAEA, INDC(NDS)-0833, 2021). A site's number counts its element's sites in the structure's order. None is given as a value, since a gradient at Cu didn't settle.", "At Cu1, Vzz = −0.30 along c and η = 0, so ⁶³Cu has C_Q = 1.61 MHz and its NQR line at 0.805 MHz. A coarser mesh of k-points changes it by 12%.", "At Cu2, Vzz = −0.23 along c and η = 0, so ⁶³Cu has C_Q = 1.20 MHz and its NQR line at 0.601 MHz.", "The gradient at Cu3 didn't settle, since its Vzz of about +0.28 changes by 0.20 on a coarser mesh of k-points.", "By Löwdin's projections, Cu1's d orbitals hold 9.69 electrons, and dxy + dx²−y² − (dxz + dyz)/2 − dz² is +0.01, with z along the axis of Vzz; Cu2's d orbitals hold 9.69 electrons, and dxy + dx²−y² − (dxz + dyz)/2 − dz² is +0.01, with z along the axis of Vzz. These counts move charge from anions to cations, so they compare only between sites with like neighbours, and to about 0.03 electron. A positive imbalance makes Vzz more positive, but uneven p orbitals, which aren't counted, often outweigh it.", "Vzz at other sites: Y +3.08, Ga1 −7.46, Ga2 +1.15, Ge −7.69.", "At another element's site that isn't called unsure, a coarser mesh of k-points may change the gradient by up to a quarter, or by 0.04 × 10²¹ V/m² where it is small."]}, "run_times": {"this_property": ["r²SCAN single point with electric field gradients (10 atoms, 2,352 k-points): 36 s on 16 vCPUs (AMD EPYC).", "r²SCAN single point with electric field gradients (10 atoms, 1,152 k-points): 73 s on 4 vCPUs (AMD EPYC).", "r²SCAN single point (10 atoms, 576 k-points): 41 s on 4 vCPUs (AMD EPYC).", "Together these used 17 vCPU-minutes."]}}